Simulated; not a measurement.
{"formula": "CuAlSe2", "space_group": "I-42d", "property": "relaxed structure and ground state", "method": {"name": "HSEsol", "program": "dft", "in_general": "The crystal is relaxed with density functional theory in a plane-wave PAW code, using HSEsol, a hybrid of PBEsol with a quarter of exact exchange at short range, with spin. DFT starts from a learned potential's guess (PET-MAD or PET-OMat) where that lies near the starting structure, and from the starting structure too where the guess goes far. A few collinear magnetic orders are tried wherever a moment survives, and the relaxation keeps the starting symmetry unless such an order lowers it. All this is at 0 K, for perfectly ordered crystals, without zero-point energy, spin–orbit coupling, a Hubbard U or long-range dispersion forces. Here r²SCAN relaxes each crystal first and searches its magnetic orders. HSEsol then relaxes it again on a coarser k-mesh, and its energy is corrected to the usual mesh by the change that r²SCAN shows between the two. In HSE06, where we tested it, that leaves an error of about 2 meV per atom in an insulator, and up to 20 in a metal. Where both functionals give a crystal no moments and a gap of over 0.15 eV, and r²SCAN shows that the coarser mesh displaces its structure, that is corrected in the same way.", "caveats": ["HSEsol keeps HSE06's screening length, which HSE06's authors chose partly by its agreement with 13 solids' measured band gaps, and this crystal may have been among them."]}, "values": {"volume_Å3_per_atom": 21.26, "density_g_per_cm3": 4.85, "formation_energy_eV_per_atom": -0.812, "band_gap_eV": 2.29, "least_direct_gap_eV": 2.29, "magnetic_order": "none"}, "structure": {"cell": {"a": 5.569, "c": 10.968}, "sites": [["Cu", "4a", 0, 0, 0], ["Al", "4b", 0, 0, 0.5], ["Se", "8d", 0.2534, 0.25, 0.125]], "relaxed_in": "HSEsol", "starting_structure": "a measured one from the Crystallography Open Database", "before_relaxation": {"space_group": "I-42d", "cell": {"a": 5.617, "c": 10.922}, "sites": [["Cu", "4a", 0, 0, 0], ["Al", "4b", 0, 0, 0.5], ["Se", "8d", 0.26, 0.25, 0.125]]}}, "measured": ["Measured at an unlisted temperature: a = 5.617 Å and c = 10.922 Å (Hahn et al., Zeitschrift für anorganische und allgemeine Chemie 271, 153, 1953; COD 1542202). The relaxed volume is 1.3% smaller. In the measured cell, the relaxed fractional coordinates put every atom within 0.04 Å of its measured place."], "notes_on_the_results": {"notes": ["Relaxed CuAlSe₂: space group I-42d, 8 atoms in the primitive cell, 21.26 Å³ per atom, 4.85 g/cm³", "Neighbours: Cu has 4 Se at 2.41 Å [CuSe₄ tetrahedron]. Al has 4 Se at 2.39 Å [AlSe₄ tetrahedron]. Se has 2 Al at 2.39 Å and 2 Cu at 2.41 Å. The shortest Cu–Cu distance is 3.91 Å, Cu–Al 3.91 Å and Al–Al 3.91 Å.", "Formation energy: −0.812 eV per atom, from fcc Cu (space group Fm-3m), fcc Al (space group Fm-3m) and trigonal Se (space group P3_121).", "Magnetism: no moments.", "r²SCAN had relaxed the crystal to 21.61 Å³ per atom.", "Band gap (HSEsol): 2.29 eV, direct, at Γ. On this structure r²SCAN's gap is 1.61 eV, and direct."]}, "run_times": {"this_calculation": ["r²SCAN single point, 4 runs (8 atoms): from 6 s (245 k-points) to 10 s (256 k-points) on 4 vCPUs, summing to 32 s.", "r²SCAN relaxation (8 atoms, 75 k-points, 4 steps): 11 s on 4 vCPUs (Intel Xeon Platinum 8488C).", "HSEsol relaxation (8 atoms, 32 k-points, 4 steps): 78 s on 16 vCPUs (AMD EPYC).", "r²SCAN single point with band energies, 2 runs (8 atoms, 75 k-points): 5 s (bands at 3 k-points) and 11 s (bands at 61 k-points) on 4 vCPUs (AMD EPYC).", "HSEsol single point with band energies (8 atoms, 75 k-points, bands at 2 k-points): 83 s on 16 vCPUs (Intel Xeon).", "Together these used 47 vCPU-minutes."]}}